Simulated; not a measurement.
{"formula": "C13H7CdNO5", "space_group": "P-1", "property": "refractive index and optical absorption", "method": {"name": "r²SCAN+rVV10 by independent particles, moved to HSE06's gap, without excitons, local fields, phonons or spin–orbit coupling", "program": "dft", "known_error": "In our tests on 54 crystals with direct gaps over 1.2 eV, it missed the refractive index measured below the gap by 3% on average, while Abbe numbers were about a quarter too high, and absorption near the edge was often only half the measured."}, "notes": ["Local fields would lower the index and the absorption most for light polarised perpendicular to its layers. In our tests on four layered semiconductors, that index less the one within the layers was 0.2 to 0.6 too high, so a large birefringence may be half the real one, and a small one many times too small or of the wrong sign.", "The onsets share the error of HSE06's gap. In our tests on 150 semiconductors to which it gave 1 to 4 eV, HSE06 missed the measured gap by 0.3 eV on average, and was up to about 1 eV too narrow in ionic ones.", "Coordinates of k are in the reciprocal axes of the conventional cell.", "The remaining notes are on the crystal's structure and ground state.", "The gap in r²SCAN+rVV10 is typically 20 to 30% too narrow, by our tests."], "structure": {"cell": {"a": 7.448, "b": 8.368, "c": 8.94, "alpha": 83.48, "beta": 77.83, "gamma": 82.14}, "sites": [["N", "2i", 0.0247, 0.2159, 0.0774], ["H", "2i", 0.0669, 0.4349, 0.7364], ["H", "2i", 0.1073, 0.0203, 0.7188], ["H", "2i", 0.2102, 0.7826, 0.7469], ["H", "2i", 0.2465, 0.2426, 0.8932], ["H", "2i", 0.3915, 0.1938, 0.0765], ["H", "2i", 0.4095, 0.6007, 0.8966], ["H", "2i", 0.4381, 0.0068, 0.7678], ["Cd", "2i", 0.313, 0.4273, 0.4152], ["C", "2i", 0.0003, 0.6159, 0.1525], ["C", "2i", 0.0303, 0.7494, 0.4619], ["C", "2i", 0.0393, 0.9862, 0.2683], ["C", "2i", 0.1012, 0.2795, 0.9344], ["C", "2i", 0.1297, 0.1005, 0.1661], ["C", "2i", 0.1357, 0.8728, 0.3575], ["C", "2i", 0.1577, 0.7387, 0.8642], ["C", "2i", 0.1925, 0.5709, 0.0978], ["C", "2i", 0.2663, 0.6375, 0.9472], ["C", "2i", 0.3195, 0.1021, 0.1516], ["C", "2i", 0.3259, 0.8732, 0.3433], ["C", "2i", 0.4156, 0.9884, 0.2399], ["C", "2i", 0.4392, 0.7549, 0.4352], ["O", "2i", 0.1192, 0.6314, 0.5266], ["O", "2i", 0.1428, 0.2289, 0.5219], ["O", "2i", 0.2947, 0.4726, 0.173], ["O", "2i", 0.4501, 0.7842, 0.5668], ["O", "2i", 0.4709, 0.3683, 0.6297]], "relaxed_in": "r²SCAN+rVV10", "starting_structure": "a measured one from the Crystallography Open Database"}, "values": {"refractive_index_at_long_wavelengths": 1.87, "electronic_permittivity": 3.51, "refractive_index_at_589_nm": 1.94, "refractive_index_at_589_nm_by_polarisation": {"at 39° from b": 1.62, "at 38° from a": 1.91, "at 54° from c": 2.25}, "birefringence_at_long_wavelengths": 0.528, "birefringence_at_589_nm": 0.626, "abbe_number": 16, "onset_of_direct_absorption_at_1_per_μm_eV": 4.0, "onset_above_band_gap_eV": 0.03, "onset_of_direct_absorption_at_10_per_μm_eV": 4.06, "direct_absorption_at_589_nm_per_μm": 0, "efficiency_of_an_ideal_solar_cell_0.5_μm_thick_by_direct_absorption_percent": 0.0}, "ground_state": {"method": "r²SCAN+rVV10", "program": "dft", "energy_above_hull_meV_per_atom": 214, "magnetic_order": "none"}, "notes_on_the_results": {"notes": ["Every transition is moved up by 0.81 eV, which makes the least direct gap 4.00 eV, as in HSE06. The band gap in HSE06 is 3.97 eV, and without phonons nothing is absorbed between the two.", "The transition across r²SCAN+rVV10's least direct gap, at the zone-boundary point k = (0, 0.5, 0), is weak: its Kane energy 2|p|²/m is 0.67 eV, as a mean over polarisations. The first transition at that point whose mean Kane energy is 1 eV or more lies 0.33 eV higher. But absorption is strong just above that gap, so the transition across the least direct gap doesn't describe the edge.", "Some polarisation reaches 1 per μm at 4.00 eV, and at 4.16 eV all of them do, a spread of 0.16 eV. The first polarisation lies at 25° from a and the last at 43° from c, 84° apart.", "Up to 11 eV, the mean ε₂, smoothed, has peaks of 5.7 at 4.3 eV, 3.2 at 6.5 eV and 2.1 at 7.5 eV.", "The remaining notes are on the crystal's structure and ground state.", "Its volume ends 6% smaller than in the measured structure from which it began. The calculation leaves out thermal and zero-point expansion."]}, "run_times": {"this_property": ["HSE06 single point with band energies (54 atoms, 12 k-points, bands at 8 k-points): 63 s on 16 vCPUs (AMD EPYC).", "r²SCAN+rVV10 single point with independent-particle optics, 2 runs (54 atoms, 36 k-points): 30 s (1 k-point for the optics, 76 empty bands) and 7.7 min (131 empty bands) on 16 vCPUs (AMD EPYC).", "Together these used 2.5 vCPU-hours."]}}